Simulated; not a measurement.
{"formula": "BiMnRhO6", "space_group": "P4_2nm", "property": "relaxed structure and formation energy", "method": {"name": "r²SCAN+U (U = 1.7 eV on Mn)", "program": "dft", "known_error": "On oxides and halides with a U in our tests, it missed measured formation enthalpies by 0.03 eV per atom and volumes by 1% on average. Its competing phases and elements may have used any of our builds. Put on one zero, their energies agreed within 0.13 meV per atom in nine of ten, but about one magnetic run in fifty ended in another state."}, "notes": ["A learned potential took the relaxation's first steps, and DFT finished it. No distortion of lower symmetry was looked for, except any that an order of spins or orbitals brings, so the crystal may be unstable against one.", "The values with spin–orbit coupling rest on a further run, with no atom moved and the spins started along c. All the others leave it out. In our tests on four compounds of Pb, formation energies lay 0.12 eV per atom below measured enthalpies on average without the coupling, and 0.03 below with it.", "The hull is built from a list of measured and predicted phases of these elements, in the same method. Most of those were relaxed by a learned potential and then loosely by DFT, which in a few left the potential's cell as it was.", "The energies of the metals with a U, and of O₂, F₂ and Cl₂, each have a shift that is fitted to measured formation enthalpies.", "The states at the Fermi level are averaged over about 0.1 eV.", "A label such as O1 counts that element's sites, in the structure's order.", "The formation energy is relative to rhombohedral Bi, Mn's fitted energy, fcc Rh and O₂'s fitted energy.", "Our list of phases has no other structure of this formula, so none was compared.", "r²SCAN+U can choose the wrong magnetic order, or give one to a crystal that really has none."], "caution": "Some of these results are doubtful; see the notes after them.", "values": {"formation_energy_eV_per_atom": -1.268, "energy_above_hull_meV_per_atom": 114, "band_gap_eV": 0.0, "states_at_fermi_level_per_eV_per_atom": 0.47, "unenhanced_sommerfeld_coefficient_mJ_per_K2_per_mol_of_atoms": 1.11, "density_g_per_cm3": 7.52, "volume_Å3_per_atom": 11.35, "magnetic_order": "ferromagnetic", "kind_of_order_is_decided_in_this_method": true, "net_moment_μB_per_formula_unit": 3.0, "formation_energy_with_spin_orbit_eV_per_atom": -1.217, "band_gap_with_spin_orbit_eV": 0.0, "states_at_fermi_level_with_spin_orbit_per_eV_per_atom": 0.46, "dimensions_of_bonding": 3, "is_polar": true, "nearest_neighbours_Å": {"Mn–O": 1.92, "Rh–O": 1.99, "Bi–O": 2.11}, "neighbours": {"Bi": "6 O (2 at 2.11 and 4 at 2.12 Å) [BiO₆ octahedron, angles 76 to 103°]", "Mn": "6 O (2 at 1.92 and 4 at 1.96 Å) [MnO₆ octahedron, angles 76 to 101°]", "Rh": "6 O (4 at 1.99 and 2 at 2.02 Å) [RhO₆ octahedron, angles 71 to 102°]", "O1": "1 Mn at 1.92 Å, 1 Rh at 2.02 Å and 1 Bi at 2.11 Å", "O2": "1 Mn at 1.96 Å, 1 Rh at 1.99 Å and 1 Bi at 2.12 Å", "O3": "1 Mn at 1.96 Å, 1 Rh at 1.99 Å and 1 Bi at 2.12 Å"}, "shortest_distances_of_other_pairs_Å": {"Bi–Rh": 3.13, "Bi–Mn": 3.14, "Mn–Rh": 3.16}, "lowest_mixture_of_other_formulas": [{"formula": "Bi3Mn3O11", "space_group": "Pn-3", "share_of_atoms": 0.63, "formation_energy_eV_per_atom": -1.637, "structure_is_by_analogy": true}, {"formula": "RhO2", "space_group": "P4_2/mnm", "share_of_atoms": 0.333, "formation_energy_eV_per_atom": -1.055, "structure_is_from": "the Materials Project"}, {"formula": "O2", "share_of_atoms": 0.037}], "energy_above_that_mixture_meV_per_atom": 114}, "structure": {"cell": {"a": 4.656, "c": 9.428}, "sites": [["Bi", "2a", 0, 0, 0], ["Mn", "2a", 0, 0, 0.3328], ["Rh", "2a", 0, 0, 0.6678], ["O", "4c", 0.179, 0.179, 0.4942], ["O", "4c", 0.2019, 0.2019, 0.825], ["O", "4c", 0.198, 0.198, 0.1776]], "relaxed_in": "r²SCAN+U (U = 1.7 eV on Mn)", "before_relaxation": {"source": "a calculated one from the Alexandria database", "space_group": "P4_2nm", "cell": {"a": 4.789, "c": 9.585}, "sites": [["Bi", "2a", 0, 0, 0], ["Mn", "2a", 0, 0, 0.3341], ["Rh", "2a", 0, 0, 0.668], ["O", "4c", 0.178, 0.178, 0.4963], ["O", "4c", 0.1954, 0.1954, 0.8194], ["O", "4c", 0.2021, 0.2021, 0.1772]]}}, "notes_on_the_results": {"notes": ["Through its 6 O, Bi shares edges with 1 Mn and 1 Rh, and corners with 4 Mn and 4 Rh. Through its 6 O, Mn shares edges with 1 Bi and 1 Rh, and corners with 4 Bi and 4 Rh. Through its 6 O, Rh shares edges with 1 Bi and 1 Mn, and corners with 4 Bi and 4 Mn.", "Occupations of the d shells' natural orbitals, out of 1 for each spin, with U = 1.7 eV on Mn: Mn, majority 0.99 × 3, 0.63, 0.56 and minority 0.26, 0.24, 0.12, 0.11, 0.06.", "The electrons with a U may settle in several states, and this is the lowest that a search found in this cell.", "The crystal comes out as a metal with its U, which suits insulators: a U favours moments, and an order of charges or orbitals that would open a gap can be missed."]}, "run_times": {"relaxation_and_ground_state": ["The learned potential PET-OMat, first guess at the structure, which DFT may not use (18 atoms): 9 s on 4 vCPUs (AMD EPYC).", "r²SCAN+U single point, 20 runs (18 atoms): from 9 s (32 k-points, spin-polarised, light settings) to 98 s (128 k-points, spin-polarised, light settings) on 4 vCPUs (Intel Xeon), summing to 17 min.", "r²SCAN+U single point, 14 runs (spin-polarised): from 20 s (36 atoms, 75 k-points, light settings) to 2.2 min (36 atoms, 243 k-points) on 16 vCPUs, summing to 9.4 min.", "r²SCAN+U search for the lowest filling of the orbitals, 2 runs (18 atoms, spin-polarised, light settings): 28 s (16 k-points) and 6.1 min (18 k-points) on 4 vCPUs (Intel Xeon).", "r²SCAN+U relaxation, 6 runs (spin-polarised): from 29 s (18 atoms, 192 k-points, 5 steps) to 80 s (18 atoms, 432 k-points, 6 steps) on 16 vCPUs, summing to 5.0 min.", "r²SCAN+U single point with band energies, 3 runs (18 atoms, 486 k-points, spin-polarised): from 16 s (bands at 6 k-points) to 33 s (bands at 121 k-points) on 16 vCPUs, summing to 73 s.", "r²SCAN+U single point with density of states (18 atoms, 147 k-points, 1,176-point k-mesh for the density of states, spin-polarised): 28 s on 16 vCPUs (AMD EPYC).", "r²SCAN+U+SOC single point with density of states (18 atoms, 147 k-points, 1,176-point k-mesh for the density of states): 75 s on 16 vCPUs (Intel Xeon).", "Together these used 6.2 vCPU-hours."]}}